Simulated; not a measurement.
{"formula": "Sr2CaPd3Sb4", "space_group": "P-4m2", "property": "plasma frequency and Fermi velocity", "method": {"name": "r²SCAN+rVV10", "program": "The DFT code and BoltzTraP2 26.3.1", "known_error": "In our tests on 28 metals, its plasma frequencies missed the measured ones by 13% in the median and were mostly too high, most of all in the magnets Fe and FeSn, at 1.7 and 2.6 times the measured."}, "notes": ["BoltzTraP2 interpolated the bands from 3696 irreducible k-points. The sums over the Fermi surface are at 300 K, without spin–orbit coupling. The plasma frequency is Drude's, unscreened. All electrons are taken to have one mean free path λ, which isn't calculated. Correlations that make electrons heavier are left out."], "structure": {"cell": {"a": 4.609, "c": 11.885}, "sites": [["Sr", "2g", 0, 0.5, 0.2656], ["Ca", "1a", 0, 0, 0], ["Pd", "1b", 0.5, 0.5, 0], ["Pd", "2g", 0, 0.5, 0.6186], ["Sb", "1c", 0.5, 0.5, 0.5], ["Sb", "1d", 0, 0, 0.5], ["Sb", "2g", 0, 0.5, 0.843]], "relaxed_in": "r²SCAN+rVV10", "starting_structure": "a calculated one from the Alexandria database"}, "values": {"plasma_frequency_eV": 3.0, "rms_fermi_velocity_1e5_m_per_s": 4.25, "resistivity_times_mean_free_path_1e-16_ohm_m2": 25.1, "lowest_plasma_frequency_eV": 1.68, "highest_plasma_frequency_eV": 3.48, "resistivity_times_mean_free_path_along_best_axis_1e-16_ohm_m2": 19.3, "resistivity_times_mean_free_path_along_worst_axis_1e-16_ohm_m2": 63.2}, "ground_state": {"method": "r²SCAN+rVV10", "program": "dft", "energy_above_hull_meV_per_atom": 89, "magnetic_order": "none"}, "notes_on_the_results": {"notes": ["The plasma frequency is 3.48 eV in the ab plane and 1.68 along c, with a root mean square of 3.00. On their own k-mesh, these sums have 0.48 states per eV and atom at the Fermi level.", "The resistivity times λ is 19.3 × 10⁻¹⁶ Ω m² in the ab plane and 63.2 along c, with a harmonic mean of 25.1."]}, "run_times": {"this_property": ["r²SCAN+rVV10 single point with band energies, 13 runs (10 atoms, 196 k-points): from 7 s (bands at 40 k-points) to 95 s (bands at 1,232 k-points) on 16 vCPUs, summing to 8.7 min.", "BoltzTraP2, band interpolation and Boltzmann transport, 5 runs (10 atoms): from 4 s (5 bands, 40 irreducible k-points) to 11 s (6 bands, 1,350 irreducible k-points) on 4 vCPUs (AMD EPYC), summing to 33 s.", "BoltzTraP2, band interpolation and Boltzmann transport (10 atoms, 6 bands, 3,696 irreducible k-points): 65 s on 32 vCPUs (AMD EPYC).", "Together these used 2.9 vCPU-hours."]}}